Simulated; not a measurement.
{"material": "Fm-3m Co₂FeAl(111) on I4/mmm TaNi₂(110)", "family": "joints between two conductors", "design": {"substrate": "TaNi2", "film": "Co2FeAl", "fit": 1}, "method": "One abrupt interface between two stoichiometric slabs in vacuum, at 0 K, with the film strained to the substrate. Indices are on the axes of each space group's standard setting. Each crystal was relaxed beforehand in r²SCAN+rVV10 in VASP. The learned potential PET-MAD ranked its faces and endings, and with D3 chose the arrangement, and but for magnetic metals and some other magnets set the film's thinning and inner displacements and each slab's far face, which DFT holds as they are. r²SCAN+rVV10 in our DFT code (PAW, 480 eV, dipole correction) relaxed up to 6 Å on each side of the interface, and the same atoms of each slab alone, for up to three pairs of endings. The values are those of the pair with the highest work of separation less the cost of its two cuts, which is the potential's less what the bare slabs gain in DFT.", "check_against_measurements": {"summary": "The works were compared with published values for 30 pairs. The 6 pairs of solid elements, whose values rest on estimated surface energies, were 0.27 J/m² off (root mean square), but the 24 of a metal on a carbide, nitride or boride, mostly measured as liquid drops and then raised by 28% (the median by which the solid metals' calculated surface energies exceed their liquids' measured surface tensions), were 1.3 J/m² too high on average, and their differences hardly beat predicting none (1.15 against 1.26 J/m²). The work functions of 41 faces, nearly all of elements, were 0.31 eV off, and 0.11 eV too low on average. Works between other compounds, and the distance, are unchecked. About a fifth of the library was added after this comparison: most of its magnets, ordered alloys and semimetals, every crystal of over 24 atoms, and those with Pr, Nd or a noble gas.", "properties": {"work of separation": {"bar": "missed, with an error in a change of 1.18 J/m², against a bar of 0.45 and 1.44 for predicting no change", "least_change_taken_as_resolved": "1.45 J/m²"}, "contact potential": {"bar": "missed, with an error in a change of 0.41 eV, against a bar of 0.30 and 0.82 for predicting no change", "least_change_taken_as_resolved": "0.45 eV"}}}, "warnings": ["Nothing tests how far the two crystals would react in time, or whether this interface could be grown. Other faces, endings or oxygen contents can give very different values."], "substrate": {"formula": "TaNi2", "space_group": "I4/mmm", "lattice_lengths_A": [3.135, 3.135, 7.807], "face": "(110)", "cells_in_the_ending": 1, "outer_planes_before_relaxing": "TaNi₂, TaNi₂ at 2.2 Å", "on_the_relaxed_bare_face": "each element's outermost atom lies at a depth of 0.0 Å for Ta and 0.1 Å for Ni", "bare_work_function_eV": 4.9}, "film": {"formula": "Co2FeAl", "space_group": "Fm-3m", "lattice_lengths_A": [5.644, 5.644, 5.644], "face": "(111)", "cells_in_the_ending": 1, "outer_planes_before_relaxing": "Co, Fe at 0.8 Å, Co at 1.6 Å, Al at 2.4 Å", "on_the_relaxed_bare_face": "each element's outermost atom lies at a depth of 0.0 Å for Co, 0.9 Å for Fe and 2.4 Å for Al", "note": "The lattice lengths are the unstrained crystal's, and the bare levels the strained film's.", "bare_work_function_eV": 3.95}, "fit": "4 cells of Co₂FeAl(111) on 3 of TaNi₂(110), with [1-10] along [3-3-1], in 51.9 Å² and 118 atoms; the film is strained by −2.2% and −3.8% in the plane and +3.3% along its normal", "values": {"work_of_separation_J_per_m2": 4.24, "shortest_distance_across_A": 2.26, "contact_potential_eV": -0.95}, "standard_errors": {"work_of_separation_J_per_m2": 0.15, "contact_potential_eV": 0.12, "shortest_distance_across_A": 0.02}, "definitions": {"work_of_separation_J_per_m2": "The energy to part the interface into two relaxed slabs, with the film still strained.", "shortest_distance_across_A": "The shortest distance between an atom of the substrate and one of the film.", "contact_potential_eV": "The film's work function less the substrate's, on the bare faces that join.", "standard_errors": "Rough allowances for tied endings, a field in a slab, charge in r²SCAN's bands or a semimetal's gap on the k-mesh. They aren't statistical, and leave out the method's own error."}, "search": ["the learned potential PET-MAD, with D3's dispersion, relaxed 30 placings of 3 pairs of endings, and has a work of separation of 4.66 J/m² for this one", "TaNi₂ ends, before relaxing and in one cell of its face, in TaNi₂, TaNi₂ at 2.2 Å", "Co₂FeAl ends, before relaxing and in one cell of its face, in Co, Fe at 0.8 Å, Co at 1.6 Å, Al at 2.4 Å", "the potential has no spin, and was given Ni in place of Co and Cr in place of Fe", "in the search, ferromagnetic Co₂FeAl kept its bulk's structure throughout"], "other_endings": ["in the same DFT with Co₂FeAl ending in Fe, Co at 0.8 Å, Al at 1.6 Å, Co at 2.4 Å, which ranks 0.58 J/m² behind: contact potential −0.71 eV and work of separation 3.94 J/m², with a bare work function of 4.19 eV for Co₂FeAl and Fe–Ni nearest across (its joined cell's furthest atom, of Ni, moved 0.47 Å)", "in the same DFT with Co₂FeAl ending in Al, Co at 0.8 Å, Fe at 1.6 Å, Co at 2.4 Å, which ranks 0.65 J/m² behind: contact potential −0.61 eV and work of separation 3.58 J/m², with a bare work function of 4.29 eV for Co₂FeAl and Al–Ni nearest across (its joined cell's furthest atom, of Al, moved 0.52 Å)", "another pair of endings ties with the first, in this ranking or in the potential's alone, so its values could have come first"], "bonding": "shortest distance across 2.26 Å (Co–Ni, the film's atom first); contacts within 1.17 times their covalent radii and 0.7 Å of both atoms' shortest: Co–Ni 15.4 per nm² at 2.26–2.56 Å, Co–Ta 9.6 per nm² at 2.28–3.09 Å, Fe–Ni 7.7 per nm² at 2.65–2.75 Å, Fe–Ta 3.9 per nm² at 2.67–2.72 Å", "structure": {"cell_A": [[-6.65, -3.903, 0.0], [6.65, -3.903, 0.0], [0.0, 0.0, 40.32]], "symbols": "Ta Ni Ni Ta Ni Ni Ta Ni Ni Ta Ni Ni Ta Ni Ni Ta Ni Ni Ta Ni Ni Ta Ni Ni Ta Ni Ni Ta Ni Ni Ta Ni Ni Ta Ni Ni Ta Ni Ni Ta Ni Ni Ta Ni Ni Ta Ni Ni Ta Ni Ni Ta Ni Ni Al Co Fe Co Al Co Fe Co Al Co Fe Co Al Co Fe Co Al Co Fe Co Al Co Fe Co Al Co Fe Co Al Co Fe Co Al Co Fe Co Al Co Fe Co Al Co Fe Co Al Co Fe Co Al Co Fe Co Al Co Fe Co Al Co Fe Co Al Co Fe Co", "substrate_atoms": 54, "positions_from_the_learned_potential_A": [[-0.0, -3.9, 7.41], [-0.0, -1.28, 7.47], [-2.22, -2.63, 7.47], [-2.22, -3.9, 9.59], [4.42, -5.18, 9.57], [-0.01, -2.62, 9.58], [0.0, -3.9, 11.8], [0.0, -1.3, 11.8], [-2.22, -2.6, 11.8], [-2.19, -3.9, 13.97], [-2.19, -1.29, 13.92], [0.02, -2.59, 14.16], [-0.1, -3.9, 16.43], [-0.04, -1.32, 16.44], [-2.26, -2.63, 16.06], [-2.46, -3.89, 18.67], [-2.35, -1.4, 18.06], [-0.16, -2.64, 18.75], [4.43, -3.9, 7.41], [-2.22, -5.18, 7.47], [2.22, -2.63, 7.47], [2.21, -3.9, 9.59], [-4.45, -5.18, 9.57], [4.42, -2.62, 9.58], [4.43, -3.9, 11.8], [-2.22, -5.2, 11.8], [2.22, -2.6, 11.8], [2.19, -3.9, 14.0], [-4.4, -5.2, 14.0], [-2.18, -6.52, 13.92], [4.43, -3.9, 16.06], [-2.26, -5.17, 16.06], [2.16, -2.59, 16.17], [2.31, -3.91, 18.29], [1.98, -1.34, 18.41], [-2.34, -6.39, 18.08], [-4.44, -3.9, 7.41], [2.22, -5.18, 7.47], [-0.0, -6.53, 7.47], [6.64, -3.9, 9.59], [-0.01, -5.18, 9.57], [-4.45, -2.62, 9.58], [-4.43, -3.9, 11.8], [2.22, -5.2, 11.8], [-0.0, -6.51, 11.8], [-6.61, -3.9, 14.06], [0.02, -5.21, 14.16], [-4.41, -2.61, 13.99], [-4.47, -3.9, 16.26], [2.17, -5.21, 16.16], [-0.04, -6.48, 16.44], [6.33, -3.9, 18.57], [-0.12, -5.15, 18.77], [1.99, -6.46, 18.37], [-1.96, -1.89, 32.91], [-3.07, -3.84, 32.07], [-0.85, -3.84, 31.23], [-1.96, -1.89, 30.39], [-3.07, -3.84, 29.55], [-0.85, -3.84, 28.71], [-1.96, -1.89, 27.86], [-3.07, -3.84, 27.02], [-0.85, -3.84, 26.18], [-1.96, -1.89, 25.34], [-3.07, -3.84, 24.5], [-0.85, -3.84, 23.66], [-1.96, -1.89, 22.82], [-3.07, -3.84, 21.97], [-0.85, -3.84, 21.13], [-1.96, -1.89, 20.29], [-5.29, -3.84, 32.91], [0.25, -1.89, 32.07], [2.47, -1.89, 31.23], [-5.29, -3.84, 30.39], [0.25, -1.89, 29.55], [2.47, -1.89, 28.71], [-5.29, -3.84, 27.86], [0.25, -1.89, 27.02], [2.47, -1.89, 26.18], [-5.29, -3.84, 25.34], [0.25, -1.89, 24.5], [2.47, -1.89, 23.66], [-5.29, -3.84, 22.82], [0.25, -1.89, 21.97], [2.47, -1.89, 21.13], [-5.29, -3.84, 20.29], [1.36, -3.84, 32.91], [0.25, -5.79, 32.07], [2.47, -5.79, 31.23], [1.36, -3.84, 30.39], [0.25, -5.79, 29.55], [2.47, -5.79, 28.71], [1.36, -3.84, 27.86], [0.25, -5.79, 27.02], [2.47, -5.79, 26.18], [1.36, -3.84, 25.34], [0.25, -5.79, 24.5], [2.47, -5.79, 23.66], [1.36, -3.84, 22.82], [0.25, -5.79, 21.97], [2.47, -5.79, 21.13], [1.36, -3.84, 20.29], [-1.96, -5.79, 32.91], [3.58, -3.84, 32.07], [5.8, -3.84, 31.23], [-1.96, -5.79, 30.39], [3.58, -3.84, 29.55], [5.8, -3.84, 28.71], [-1.96, -5.79, 27.86], [3.58, -3.84, 27.02], [5.8, -3.84, 26.18], [-1.96, -5.79, 25.34], [3.58, -3.84, 24.5], [5.8, -3.84, 23.66], [-1.96, -5.79, 22.82], [3.58, -3.84, 21.97], [5.8, -3.84, 21.13], [-1.96, -5.79, 20.29]], "relaxed_positions_A": [[-0.0, -3.9, 7.41], [-0.0, -1.28, 7.47], [-2.22, -2.63, 7.47], [-2.22, -3.9, 9.59], [4.42, -5.18, 9.57], [-0.01, -2.62, 9.58], [0.0, -3.9, 11.8], [0.0, -1.3, 11.8], [-2.22, -2.6, 11.8], [-2.19, -3.9, 13.97], [-2.21, -1.3, 13.92], [0.0, -2.6, 14.16], [-0.06, -3.9, 16.47], [-0.01, -1.31, 16.41], [-2.24, -2.65, 16.08], [-2.45, -3.89, 18.74], [-2.27, -1.41, 18.04], [-0.09, -2.62, 18.73], [4.43, -3.9, 7.41], [-2.22, -5.18, 7.47], [2.22, -2.63, 7.47], [2.21, -3.9, 9.59], [-4.45, -5.18, 9.57], [4.42, -2.62, 9.58], [4.43, -3.9, 11.8], [-2.22, -5.2, 11.8], [2.22, -2.6, 11.8], [2.17, -3.9, 14.03], [-4.42, -5.2, 14.02], [-2.21, -6.5, 13.92], [4.44, -3.9, 16.06], [-2.24, -5.15, 16.08], [2.19, -2.61, 16.24], [2.4, -3.9, 18.46], [2.08, -1.35, 18.41], [-2.26, -6.39, 18.05], [-4.44, -3.9, 7.41], [2.22, -5.18, 7.47], [-0.0, -6.53, 7.47], [6.64, -3.9, 9.59], [-0.01, -5.18, 9.57], [-4.45, -2.62, 9.58], [-4.43, -3.9, 11.8], [2.22, -5.2, 11.8], [0.0, -6.51, 11.8], [-6.62, -3.9, 14.06], [0.0, -5.21, 14.16], [-4.42, -2.6, 14.02], [-4.45, -3.9, 16.27], [2.2, -5.19, 16.23], [-0.01, -6.49, 16.42], [6.43, -3.91, 18.59], [-0.07, -5.18, 18.77], [2.08, -6.45, 18.38], [-2.01, -1.9, 32.73], [-3.12, -3.85, 31.88], [-0.9, -3.85, 31.04], [-2.01, -1.9, 30.2], [-3.12, -3.85, 29.36], [-0.9, -3.85, 28.52], [-2.01, -1.9, 27.68], [-3.12, -3.85, 26.84], [-0.9, -3.85, 25.99], [-2.0, -1.9, 25.16], [-3.11, -3.85, 24.34], [-0.89, -3.85, 23.51], [-1.99, -1.9, 22.69], [-3.09, -3.85, 21.76], [-0.95, -3.85, 21.01], [-1.96, -1.76, 20.25], [-5.34, -3.85, 32.73], [0.2, -1.9, 31.88], [2.42, -1.9, 31.04], [-5.34, -3.85, 30.2], [0.2, -1.9, 29.36], [2.42, -1.9, 28.52], [-5.34, -3.85, 27.68], [0.2, -1.9, 26.84], [2.42, -1.9, 25.99], [-5.33, -3.85, 25.17], [0.22, -1.9, 24.34], [2.44, -1.89, 23.51], [-5.31, -3.85, 22.72], [0.25, -1.91, 21.77], [2.46, -1.92, 20.97], [-5.23, -3.85, 20.3], [1.31, -3.85, 32.73], [0.2, -5.8, 31.88], [2.42, -5.8, 31.04], [1.31, -3.85, 30.2], [0.2, -5.8, 29.36], [2.42, -5.8, 28.52], [1.31, -3.85, 27.68], [0.2, -5.8, 26.84], [2.42, -5.8, 25.99], [1.32, -3.85, 25.18], [0.22, -5.8, 24.34], [2.44, -5.81, 23.51], [1.34, -3.85, 22.76], [0.25, -5.79, 21.76], [2.46, -5.78, 20.95], [1.21, -3.84, 20.42], [-2.01, -5.8, 32.73], [3.53, -3.85, 31.88], [5.75, -3.85, 31.04], [-2.01, -5.8, 30.2], [3.53, -3.85, 29.36], [5.75, -3.85, 28.52], [-2.01, -5.8, 27.68], [3.53, -3.85, 26.84], [5.75, -3.85, 25.99], [-2.0, -5.8, 25.16], [3.54, -3.85, 24.34], [5.77, -3.85, 23.56], [-1.99, -5.8, 22.69], [3.53, -3.85, 21.81], [5.83, -3.85, 21.19], [-1.97, -5.96, 20.26]], "largest_force_eV_per_A": 0.065}, "run_times": ["structure search with the learned potential PET-MAD and D3 (118 atoms): 149 s on 16 vCPUs (Intel Xeon).", "r²SCAN+rVV10 relaxation of a slab in our DFT code, 3 runs (118 atoms): 12,187 to 15,335 s each on 16 vCPUs (AMD EPYC, Intel Xeon).", "r²SCAN+rVV10 relaxation of a slab in our DFT code, 2 runs (118 atoms): 1,870 to 3,831 s each on 60 vCPUs (Intel Xeon).", "r²SCAN+rVV10 single point of a slab in our DFT code, 3 runs (118 atoms): 787 to 1,629 s each on 60 vCPUs (Intel Xeon).", "r²SCAN+rVV10 relaxation of a slab in our DFT code, 6 runs (54 to 118 atoms): 63 to 3,971 s each on 16 vCPUs (AMD EPYC, Intel Xeon).", "r²SCAN+rVV10 single point of a slab in our DFT code, 4 runs (54 to 64 atoms): 79 to 335 s each on 16 vCPUs (AMD EPYC, Intel Xeon).", "r²SCAN+rVV10 relaxation of a slab in our DFT code (118 atoms): 26,329 s on 16 vCPUs (Intel Xeon).", "a step, with no result as it stopped with an error, 4 runs: 15,879 to 26,531 s each on 16 vCPUs (Intel Xeon)."]}